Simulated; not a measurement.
{"formula": "C6H12CaO12Zn", "space_group": "C2/c", "property": "band gap", "method": {"name": "HSE06, without phonons or spin–orbit coupling, but for the values that name the coupling", "program": "dft"}, "notes": ["Coordinates of k are in the reciprocal axes of the conventional cell."], "structure": {"cell": {"a": 13.425, "b": 7.555, "c": 12.978, "beta": 120.24}, "sites": [["Ca", "4e", 0, 0.1248, 0.25], ["Zn", "4c", 0.25, 0.25, 0], ["H", "8f", 0.039, 0.192, 0.9738], ["H", "8f", 0.1008, 0.3065, 0.0901], ["H", "8f", 0.1133, 0.3802, 0.6247], ["H", "8f", 0.1485, 0.3299, 0.4512], ["H", "8f", 0.1676, 0.1418, 0.5092], ["H", "8f", 0.2533, 0.3363, 0.7441], ["C", "8f", 0.1267, 0.169, 0.7396], ["C", "8f", 0.1575, 0.4973, 0.2912], ["C", "8f", 0.1626, 0.3495, 0.7194], ["O", "8f", 0.0715, 0.0696, 0.6512], ["O", "8f", 0.109, 0.2215, 0.4522], ["O", "8f", 0.1028, 0.2749, 0.0182], ["O", "8f", 0.1129, 0.3561, 0.2358], ["O", "8f", 0.1525, 0.1168, 0.8436], ["O", "8f", 0.2009, 0.4877, 0.9032]], "relaxed_in": "r²SCAN+rVV10", "starting_structure": "a measured one from the Crystallography Open Database"}, "values": {"band_gap_eV": 6.14, "gap_type": "indirect", "valence_top_at": "zone-boundary point k = (0.5, 0.5, −0.5)", "conduction_bottom_at": "Γ", "least_direct_gap_eV": 6.2, "least_direct_gap_at": "Γ", "band_gap_with_spin_orbit_eV": 6.14}, "ground_state": {"method": "r²SCAN+rVV10", "program": "dft", "energy_above_hull_meV_per_atom": 69, "band_gap_eV": 4.64, "magnetic_order": "none"}, "notes_on_the_results": {"notes": ["Spin–orbit coupling doesn't change the gap in r²SCAN on this structure, and so is taken not to change HSE06's.", "The remaining notes are on the crystal's structure and ground state.", "Its volume ends 6% smaller than in the measured structure from which it began. The calculation leaves out thermal and zero-point expansion."], "on_the_method": {"known_error": "In our tests on 19 crystals other than halides to which it gave over 6 eV, HSE06 missed the measured gap, mostly an edge of absorption, by 0.65 eV on average, and was usually too narrow."}}, "run_times": {"this_property": ["HSE06 single point with band energies (64 atoms, 12 k-points, bands at 5 k-points): 32 s on 16 vCPUs (AMD EPYC).", "r²SCAN single point, 2 runs (64 atoms): 7 s (18 k-points) and 19 s (75 k-points) on 16 vCPUs (AMD EPYC).", "r²SCAN single point with band energies, 2 runs (64 atoms, 18 k-points): 14 s (bands at 26 k-points) and 23 s (bands at 34 k-points) on 16 vCPUs (AMD EPYC).", "r²SCAN+SOC single point with band energies (64 atoms, 18 k-points, with a search for the band edges over many further k-points): 33 s on 16 vCPUs (AMD EPYC).", "Together these used 34 vCPU-minutes.", "Of these, the runs added for a study of the band edges with spin–orbit coupling (methods run: r²SCAN, r²SCAN+SOC) used 26 vCPU-minutes.", "A calculation may also rest on runs that weren't added for it."]}}